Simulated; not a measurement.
{"material": "amorphous B₂Hf₂O₇ on SiGe₃", "family": "amorphous insulators on silicon, germanium and other cubic channels", "design": {"channel": "SiGe3", "host": "Hf", "guest": "B", "share": 0.5, "nitrogen": 0}, "what": "band alignment of amorphous B₂Hf₂O₇ and SiGe₃(001), as the mean of 10 stacks", "method": "A stack is periodic, with two abrupt interfaces on SiGe₃(001), and has no native oxide, interlayer, hydrogen or fixed charge. The insulator has just enough extra anions to take the electrons of the faces' cut bonds. The channel is an unstrained, ordered cell of eight atoms, and not a random alloy. The insulator was melted and quenched between the faces by the learned potential PET-MAD, with every mass set to 25 u, under restraints that keep the channel whole, its back bonds free of anions, the anions apart and the film unpolarised. Then r²SCAN relaxed it for up to about eight steps at one k-point, with the channel's inner planes held, and lined up the two sides by the potentials at their atoms. The insulator's edges are medians over 6 cells of the glass alone, which PET-MAD quenched and r²SCAN relaxed. They are from PBE0 with 1/ε∞ of exact exchange, in one snapshot of PET-MAD's zero-point and 300 K vibrations. The channel's edges are HSE06's at r²SCAN's lattice, with the valence edge raised as spin–orbit coupling raises r²SCAN's. The code is our DFT code, but for the channel's lattice and spin–orbit shift and the glass's ε∞, which are VASP's. The optical permittivity is from r²SCAN in VASP.", "check_against_measurements": {"summary": "This method failed its check, against internal photoemission from one group on 12 channels and photoemission from seven groups on silicon. Between channels, a change in the insulator's conduction edge over the channel's valence edge was 0.68 eV off (root mean square), where 0.5 was allowed and predicting no change gives 0.70. A change of insulator was 0.69 eV off for electrons, against 0.64, and 0.87 for holes, against 0.92. Without silica, both were about twice as far off as predicting no change. Against internal photoemission, the conduction edges of insulators other than silica lay 0.5 eV too low on silicon, on average, and 0.5 eV too high on germanium. Barriers for holes were 0.7 eV too high on average, and Al₂O₃'s and HfO₂'s on silicon 0.9 to 2.3 eV too high. Nine of the alloy channels weren't compared, SiGe among them. The channel's gap, which the barrier for electrons subtracts, is unchecked, as are the density, the permittivity and the bonds.", "properties": {}}, "caveats": ["The potential feels no long-range field, and it sets where the ions near the interface end up, and so the interface's dipole. Melting eight pairs again in r²SCAN moved their mean barriers by up to 0.7 eV, and the standard errors leave that out.", "A stack has a gap if r²SCAN gives it over 0.3 eV at its one k-point. The others are averaged in, and the mean is unsound if they are the majority.", "By our own rule, a cell is partly crystallised if its cations' strongest Bragg peak is over half a perfect crystal's. Glassy ones have 0.15 to 0.4 of it, and some lie between.", "The hybrid's gaps of these glasses can miss those of real films by about 2 eV either way. Silica's is 9.9 eV against a measured 8.9 (Afanas'ev and Stesmans, 2000)."], "percent_of_stacks_with_a_gap": 90.0, "channel_gap_ev": 0.817, "values": {"electron_barrier_ev": 2.792, "hole_barrier_ev": 3.714, "insulator_gap_ev": 7.323, "density_g_cm3": 5.603, "optical_permittivity": 3.046}, "standard_errors_of_sampling": {"electron_barrier_ev": 0.146, "hole_barrier_ev": 0.115, "insulator_gap_ev": 0.133, "density_g_cm3": 0.103, "optical_permittivity": 0.043}, "standard_deviation_between_stacks_ev": 0.333, "with_the_glass_edges_from": {"r2scan": {"electron_barrier_ev": 1.901, "hole_barrier_ev": 2.229}, "hse06": {"electron_barrier_ev": 2.304, "hole_barrier_ev": 2.972}, "dielectric_dependent_pbe0_at_rest": {"electron_barrier_ev": 2.931, "hole_barrier_ev": 3.882}}, "partly_crystallised_but_counted_with_the_rest": {"stacks": "0 of 10", "cells_of_the_glass": "0 of 6"}, "definitions": "The barrier for holes is the channel's valence edge less the insulator's, and that for electrons is the insulator's conduction edge less the channel's. By our own rule, the glass's valence edge passes over one filled level for every 20 anions, which in oxides usually puts it 0.2 to 0.7 eV under the highest, and with nitrogen can put it further. Its conduction edge passes over up to as many empty levels that are spread over fewer than ten atoms.", "run_times": ["r²SCAN and HSE06 on the channel's crystal in our DFT code (8 atoms): 227 s on 16 vCPUs (AMD EPYC).", "melt, quench and vibrations of the glass with PET-MAD, 6 runs (110 atoms): 899 to 1,088 s each on 4 vCPUs (Intel Xeon).", "r²SCAN relaxation of the glass in our DFT code, 6 runs (110 atoms): 247 to 1,365 s each on 16 vCPUs (AMD EPYC, Intel Xeon).", "levels of the glass in our DFT code, once with HSE06 and twice with dielectric-dependent PBE0, 6 runs (110 atoms): 320 to 625 s each on 16 vCPUs (AMD EPYC, Intel Xeon).", "melt and quench of the insulator on the channel with PET-MAD, 10 runs (236 atoms): 1,027 to 1,796 s each on 16 vCPUs (AMD EPYC).", "r²SCAN relaxation of the stack in our DFT code, 10 runs (236 atoms): 247 to 826 s each on 16 vCPUs (AMD EPYC, Intel Xeon)."]}